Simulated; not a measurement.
{"formula": "Sr2ZnSb2", "space_group": "Cmc2_1", "property": "band gap", "method": {"name": "HSE06, without phonons or spin–orbit coupling, but for the values that name the coupling", "program": "dft", "known_error": "In our tests on 27 semiconductors to which it gave under 1 eV, HSE06 missed the measured gap by 0.2 eV on average."}, "notes": ["The change that spin–orbit coupling makes to the gap is from HSE06 made self-consistent with it.", "In our tests on 16 gaps under 4 eV, HSE06 with the coupling was 0.2 eV narrower than measured on average, and it can be 1 eV narrower in an ionic crystal.", "Coordinates of k are in the reciprocal axes of the conventional cell."], "values": {"band_gap_eV": 0.95, "gap_type": "indirect", "valence_top_at": "Γ", "conduction_bottom_at": "zone-boundary point k = (0, 1, 0)", "least_direct_gap_eV": 1.09, "least_direct_gap_at": "Γ", "band_gap_with_spin_orbit_eV": 0.75, "least_direct_gap_with_spin_orbit_eV": 0.9}, "structure": {"cell": {"a": 4.641, "b": 17.442, "c": 7.847}, "sites": [["Sr", "4a", 0, 0.0257, 0], ["Sr", "4a", 0, 0.2072, 0.3169], ["Zn", "4a", 0, 0.4117, 0.1493], ["Sb", "4a", 0, 0.1641, 0.7284], ["Sb", "4a", 0, 0.4339, 0.7873]], "relaxed_in": "r²SCAN+rVV10", "starting_structure": "a calculated one from the Open Quantum Materials Database"}, "ground_state": {"method": "r²SCAN+rVV10", "program": "dft", "energy_above_hull_meV_per_atom": 23, "band_gap_eV": 0.71, "band_gap_with_spin_orbit_eV": 0.55, "magnetic_order": "none"}, "notes_on_the_results": {"notes": ["The remaining notes are on the crystal's structure and ground state.", "The crystal lies 23 meV per atom above another structure of this formula, one built by analogy with a form of Ba₂ZnSb₂, in space group Ibam."]}, "run_times": {"this_property": ["HSE06 single point with band energies (10 atoms, 48 k-points, bands at 3 k-points): 23 s on 16 vCPUs (AMD EPYC).", "HSE06 single point (10 atoms, 36 k-points): 15 s on 16 vCPUs (AMD EPYC).", "HSE06+SOC single point (10 atoms, 36 k-points): 2.0 min on 16 vCPUs (AMD EPYC).", "Together these used 42 vCPU-minutes."]}}